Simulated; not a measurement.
{"film": "amorphous Na₂Si₂O₅", "guest": "Sr", "charge": "+2", "method": "Plane-wave PAW DFT in our DFT code, at Γ, in fixed periodic cells with one added atom of the guest. Many starts were proposed by a learned potential, and r²SCAN found every structure here, with a cutoff of 330 eV, coarse grids and a held total spin. Energies are single points at those structures, with a free spin and the program's search for lower electronic states, in r²SCAN, r²SCAN+rVV10 and PBEsol at 570 eV, and in HSE06 and DD-PBE0 at 510 eV. (The cutoffs are smooth, and the program's warnings quote their upper ends, 10% higher.) Another method may prefer another site, spin or path than r²SCAN's. DD-PBE0 is PBE0 with 1/ε∞ of exact exchange, here 0.44. A full shell with a wide gap was tested for a magnetic state only in r²SCAN. There is no spin–orbit coupling, and no thermal or zero-point term. A cell's highest filled and lowest empty Kohn–Sham levels are given where they lie at the guest, shifted for its images, which can put them outside the gap.", "cells": "The film is modelled by 6 periodic cells, with no surface, which were chosen from 8 for a low energy, a wide gap and few dangling bonds. First the learned potential PET-MAD-S 1.6 quenched them from the melt at a median rate of about 70 K/ps, with springs to keep hot anions from pairing. r²SCAN, in an earlier build of our DFT code, then aged each by keeping whichever of over 100 local disturbances lowered it, and r²SCAN+rVV10 relaxed it to zero stress. This record uses 2 of them.", "check_against_measurements": "This film and charge haven't been checked. In the method's main check, which it missed, singly charged ions' barriers in SiO₂ and As₂Se₃ were about a quarter too low. Six looser comparisons were from 56% too low to 31% too high, and four disputed or doubtful measurements were missed by factors of 2 to 9.", "known_errors": "Cells' barriers scatter by a median 21% of their mean. A missed chain leaves a barrier too high, and a missed site too low. Searched twice as hard from another seed, 11 barriers under 2.8 eV moved by a mean of 7% (37% at worst). Higher ones are usually too high: 11 moved by a mean of 12% (39% at worst), mostly downwards. The RPA, at r²SCAN's structures, differed from 113 full shells' barriers by a mean of 4%, and VASP's r²SCAN from 14 barriers by 1%. In cells four times as large, 9 barriers at charge +1 moved by a mean of 1.4%, and 3 other saddles weren't found again. Real films have rarer and deeper traps, and other defects, than a few small cells do.", "film_alone": {"atoms_in_a_cell": {"Na": 24, "O": 60, "Si": 24}, "density_g_per_cm3": 2.49, "r²SCAN_permittivity_at_Γ_as_a_median_of_three_cells": {"static": 5.92, "optical": 2.27}, "gap_at_Γ_eV": {"r²SCAN": 4.28, "r²SCAN+rVV10": 4.16, "PBEsol": 3.69, "HSE06": 5.36, "DD-PBE0": 8.0}}, "definitions": "A cell's barrier is the highest top on the lowest chain of hops found that takes the guest from its lowest site to a site at least 10 Å away, and counts from the lowest site. The search, in r²SCAN, pulled the guest from the low sites in many directions, ran elastic bands between some of them, converged the saddles that mattered, and relaxed to both sides of each. The other methods were run only at the first site and r²SCAN's one or two highest tops, so they can miss their own highest. It's that atom's own barrier, with no field and no other defect. The charge is the whole cell's, and the barrier has no correction for its images. The film's strain energy is that of its atoms as they stand, with the guest taken away, over the untouched film. Its lasting change compares the last site with the first, each emptied and relaxed. Two of the film's atoms count as bonded up to 0.33 Å over their covalent radii's sum, unless both are Si, Ge, B or P and they share two or more N, O or C neighbours. A bond is listed as broken or made only if their distance also changes by over 0.5 Å, and a metal's contacts with metals, Si or Ge aren't listed.", "this_charge's_mean_energy_over_the_stablest_at_mid-gap_eV": {"r²SCAN": 0.0, "HSE06": 0.0}, "mean_barrier_eV": {"r²SCAN": 2.67, "r²SCAN+rVV10": 2.67, "PBEsol": 2.52, "HSE06": 2.65, "DD-PBE0": 2.77}, "methods_spread_percent_of_r²SCAN's": 9, "methods_agree_on_the_cells'_order": true, "rates": {"about": "log₁₀ of the rate a second of such a move, from each method's mean barrier, with an assumed prefactor of 10¹³ a second, no field, and the film and the charge unchanged. An error of 0.2 eV is 1.5 powers of ten at 400 °C.", "100 °C": {"r²SCAN": -23.1, "r²SCAN+rVV10": -23.1, "PBEsol": -21.0, "HSE06": -22.8, "DD-PBE0": -24.4, "r²SCAN's_slowest_and_fastest_cells": [-23.8, -22.2]}, "400 °C": {"r²SCAN": -7.0, "r²SCAN+rVV10": -7.0, "PBEsol": -5.9, "HSE06": -6.8, "DD-PBE0": -7.7, "r²SCAN's_slowest_and_fastest_cells": [-7.4, -6.5]}}, "by_cell": {"cell 1": {"search": "4 paths that a learned potential proposed, 336 pulls (3 of them drawing together atoms of the film that had lost a bond) and 11 bands met 235 sites and 54 converged saddles, in 22,292 force calls, of which the last 4,205 gained little or nothing. It had gone on from a lower site that was found after it first ended.", "barrier_eV": {"r²SCAN": 2.61, "r²SCAN+rVV10": 2.6, "PBEsol": 2.49, "HSE06": 2.64, "DD-PBE0": 2.74}, "r²SCAN": {"lowest_site": {"film's_bonds_changed": {"broken": {"Na–O": 33, "Si–O": 1}, "made": {"Na–O": 33, "Si–O": 1}}, "neighbours_Å": "O 2.44, O 2.45, O 2.51, O 2.53, O 2.68, O 2.83", "guest's_Bader_charge_e": 1.68, "cell's_moment_μB": 0, "film's_strain_energy_eV": 3.99, "atoms_within_3.6_Å_of_the_guest_xyz": "O 0.97 1.27 1.85; O -2.35 -0.68 0.00; O -0.99 0.91 -2.12; O 1.70 -1.64 0.90; O 1.39 -0.90 -2.11; O 1.94 1.62 -1.29; Na -0.93 -1.36 -2.65; Si 1.86 0.58 -2.49; Na 1.99 2.88 0.56; Na 3.30 -1.17 -0.66"}, "highest_top": {"distance_from_the_lowest_site_Å": 3.3, "film's_bonds_changed_since_then": {"broken": {"Na–O": 11}, "made": {"Na–O": 9}}, "neighbours_Å": "O 2.38, O 2.39, O 2.50, O 2.77, O 2.82, O 2.94, Na 3.05, Na 3.64", "guest's_Bader_charge_e": 1.65, "cell's_moment_μB": 0, "film's_strain_energy_eV": 4.53, "atoms_within_3.6_Å_of_the_guest_xyz": "O -0.41 2.08 -1.08; O 0.22 -2.19 -0.91; O -1.89 -0.89 1.37; O -1.44 -0.73 -2.25; O 0.27 1.29 2.49; O 1.69 2.34 0.54; Na -0.06 -0.80 2.94; Si 0.56 3.12 -0.39; Si -0.71 -2.29 -2.22; Na -1.17 -3.06 0.62; Na 0.21 1.24 -3.11; Na -3.24 -0.87 -0.57; Si 1.57 2.12 2.19; O 1.84 -0.38 -2.89; O 3.43 -0.36 0.70"}, "hops": [{"top_eV": 2.61, "neighbours_at_the_top_Å": "O 2.38, O 2.39, O 2.50, O 2.77, O 2.82, O 2.94, Na 3.05, Na 3.64", "next_site_eV": 0.98, "neighbours_there_Å": "O 2.37, O 2.42, O 2.52, O 2.64, O 2.68, O 2.71, Na 3.07", "guest_moves_Å": 4.2, "film's_largest_move_Å": 3.6}, {"top_eV": 1.18, "neighbours_at_the_top_Å": "O 2.40, O 2.40, O 2.46, O 2.65, O 2.70, O 2.71", "next_site_eV": 0.98, "neighbours_there_Å": "O 2.40, O 2.42, O 2.44, O 2.62, O 2.73, O 2.77", "guest_moves_Å": 0.4, "film's_largest_move_Å": 1.5, "lesser_sites_passed": 1}, {"top_eV": 2.33, "neighbours_at_the_top_Å": "O 2.32, O 2.48, O 2.50, O 2.55, O 2.58, Na 3.01, O 3.21", "next_site_eV": 1.82, "neighbours_there_Å": "O 2.29, O 2.48, O 2.51, O 2.53, O 2.63, O 2.76, Na 3.00", "guest_moves_Å": 2.4, "film's_largest_move_Å": 2.4, "lesser_sites_passed": 3}, {"top_eV": 2.04, "neighbours_at_the_top_Å": "O 2.28, O 2.45, O 2.51, O 2.55, O 2.61, O 2.88, Na 2.90, O 2.95", "next_site_eV": 1.24, "neighbours_there_Å": "O 2.42, O 2.44, O 2.48, O 2.59, O 2.69, O 2.95, Na 3.11, O 3.20", "guest_moves_Å": 1.0, "film's_largest_move_Å": 3.5, "lesser_sites_passed": 2}, {"top_eV": 1.71, "neighbours_at_the_top_Å": "O 2.37, O 2.50, O 2.61, O 2.69, O 2.75, Na 2.91, O 2.93", "next_site_eV": 1.21, "neighbours_there_Å": "O 2.44, O 2.48, O 2.52, O 2.62, O 2.78, Na 3.05, Na 3.19", "guest_moves_Å": 1.7, "film's_largest_move_Å": 2.2}, {"top_eV": 1.36, "neighbours_at_the_top_Å": "O 2.41, O 2.44, O 2.44, O 2.46, O 3.04, Na 3.63", "next_site_eV": 1.25, "neighbours_there_Å": "O 2.42, O 2.42, O 2.44, O 2.55, O 2.62, O 3.15, Na 3.90", "guest_moves_Å": 1.6, "film's_largest_move_Å": 1.2, "lesser_sites_passed": 1}], "film's_bonds_changed_at_the_end": {"broken": {"Na–O": 12}, "made": {"Na–O": 13}}, "lasting_change_in_the_film_eV": -0.3}}, "cell 2": {"search": "5 paths that a learned potential proposed, 449 pulls (4 of them drawing together atoms of the film that had lost a bond) and 10 bands met 268 sites and 63 converged saddles, in 26,669 force calls, of which the last 4,325 gained little or nothing.", "barrier_eV": {"r²SCAN": 2.73, "r²SCAN+rVV10": 2.74, "PBEsol": 2.55, "HSE06": 2.67, "DD-PBE0": 2.8}, "r²SCAN": {"lowest_site": {"film's_bonds_changed": {"broken": {"Na–O": 19, "Si–O": 1}, "made": {"Na–O": 17, "Si–O": 1}}, "neighbours_Å": "O 2.42, O 2.44, O 2.51, O 2.54, O 2.66, O 2.69, Na 3.08", "guest's_Bader_charge_e": 1.66, "cell's_moment_μB": 0, "film's_strain_energy_eV": 4.07, "atoms_within_3.6_Å_of_the_guest_xyz": "O 1.53 -1.17 1.46; O -2.41 0.41 -0.05; O -0.29 2.15 1.26; O -0.70 -2.43 0.20; O 1.41 -0.99 -2.03; O -0.13 1.16 -2.42; Na 1.49 -2.65 -0.44; Si 0.83 0.08 -3.05; Na -1.80 2.46 -0.97; Si -3.28 -0.74 -0.72; Na -2.56 1.67 1.81"}, "highest_top": {"distance_from_the_lowest_site_Å": 4.3, "film's_bonds_changed_since_then": {"broken": {"Na–O": 13, "Si–O": 1}, "made": {"Na–O": 15, "Si–O": 1}}, "neighbours_Å": "O 2.38, O 2.49, O 2.55, O 2.56, O 2.81, O 2.82", "guest's_Bader_charge_e": 1.69, "cell's_moment_μB": 0, "film's_strain_energy_eV": 3.09, "atoms_within_3.6_Å_of_the_guest_xyz": "O -0.24 1.43 -1.88; O -0.29 -0.77 2.35; O 0.48 -2.44 0.58; O -1.74 1.87 0.06; O 2.34 0.02 -1.56; O -1.17 -2.18 -1.37; Si -1.83 1.87 -1.54; Si 0.16 -2.94 -0.98; Si -0.28 -2.41 2.04; O 1.41 -2.36 -1.86; Si 1.92 -1.10 -2.74; Na -0.45 3.39 0.97"}, "hops": [{"top_eV": 0.92, "neighbours_at_the_top_Å": "O 2.40, O 2.43, O 2.47, O 2.64, O 2.65, O 2.68", "next_site_eV": 0.43, "neighbours_there_Å": "O 2.41, O 2.42, O 2.44, O 2.61, O 2.70, O 2.72, Na 3.16", "guest_moves_Å": 0.6, "film's_largest_move_Å": 1.3}, {"top_eV": 1.73, "top_is": "the highest point of a pull or a band, as no saddle converged", "neighbours_at_the_top_Å": "O 2.41, O 2.42, O 2.44, O 2.60, O 2.75", "next_site_eV": 1.25, "neighbours_there_Å": "O 2.39, O 2.40, O 2.54, O 2.61, O 2.68, O 3.06", "guest_moves_Å": 2.9, "film's_largest_move_Å": 3.0, "lesser_sites_passed": 2}, {"top_eV": 2.73, "neighbours_at_the_top_Å": "O 2.38, O 2.49, O 2.55, O 2.56, O 2.81, O 2.82", "next_site_eV": 1.31, "neighbours_there_Å": "O 2.42, O 2.45, O 2.54, O 2.62, O 2.74, O 3.05, O 3.10", "guest_moves_Å": 4.5, "film's_largest_move_Å": 2.7, "lesser_sites_passed": 1}, {"top_eV": 2.55, "neighbours_at_the_top_Å": "O 2.50, O 2.50, O 2.56, O 2.58, O 2.78, O 2.79, Na 3.47", "next_site_eV": 1.17, "neighbours_there_Å": "O 2.52, O 2.53, O 2.61, O 2.64, O 2.69, O 2.93, O 2.95, O 3.11", "guest_moves_Å": 5.6, "film's_largest_move_Å": 2.3, "lesser_sites_passed": 4}, {"top_eV": 2.35, "top_is": "the highest point of a pull or a band, as no saddle converged", "neighbours_at_the_top_Å": "O 2.28, O 2.54, O 2.55, O 2.61, O 2.93, Na 3.16, O 3.18", "next_site_eV": 1.21, "neighbours_there_Å": "O 2.31, O 2.51, O 2.51, O 2.75, O 2.89, O 2.90, O 3.15", "guest_moves_Å": 3.2, "film's_largest_move_Å": 3.7, "lesser_sites_passed": 1}, {"top_eV": 2.64, "neighbours_at_the_top_Å": "O 2.22, O 2.42, O 2.54, O 2.79, Na 3.13", "next_site_eV": 1.27, "neighbours_there_Å": "O 2.34, O 2.39, O 2.57, O 2.79, O 3.06, O 3.08", "guest_moves_Å": 2.3, "film's_largest_move_Å": 5.9}], "film's_bonds_changed_at_the_end": {"broken": {"Na–O": 15, "Si–O": 1}, "made": {"Na–O": 17, "Si–O": 2}}, "lasting_change_in_the_film_eV": -0.53}}}, "run_times": ["further relaxations at one charge, in r²SCAN at the searches' cutoff, in our DFT code, 2 runs (109 atoms): 53 to 92 s each on one H100.", "a stretch of the search for hops, in r²SCAN at the searches' cutoff, in our DFT code, 5 runs (109 atoms): 283 to 2,078 s each on one H100.", "relaxations of the film with the guest taken out, in r²SCAN at the searches' cutoff, in our DFT code, 3 runs (108 atoms): 216 to 392 s each on 4 vCPUs (AMD EPYC 9755).", "single points in r²SCAN, with the search for lower states, in our DFT code, 9 runs (108 to 109 atoms): 100 to 397 s each on 8 vCPUs (AMD EPYC 9755).", "searches for saddles and their ends with a learned potential, and not DFT, 4 runs (109 atoms): 359 to 707 s each on one shared H100.", "saddles from proposed paths, in r²SCAN at the searches' cutoff, in our DFT code, 2 runs (109 atoms): 88 to 110 s each on one H100.", "single points in r²SCAN, then r²SCAN+rVV10, then PBEsol, with the search for lower states, in our DFT code, 5 runs (109 atoms): 67 to 94 s each on 8 vCPUs (AMD EPYC 9755).", "single points in HSE06, then DD-PBE0, with the search for lower states, in our DFT code, 5 runs (109 atoms): 14 to 29 s each on one H100."]}